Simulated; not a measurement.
{"formula": "Co2NiGaN", "space_group": "P4/mmm", "property": "magnetic ground state among collinear orders", "method": {"name": "r²SCAN", "program": "dft", "known_error": "On metals of V to Ni other than oxides and halides in our tests, it told rightly whether a magnet has a net moment or is an antiferromagnet in 82 of 96, made strong magnets' net moments 14% too large on average, and gave moments to 13 of 22 that have no magnetic order. Its competing phases and elements may have used any of our builds. Put on one zero, their energies agreed within 0.13 meV per atom in nine of ten, but about one magnetic run in fifty ended in another state."}, "notes": ["The moments are spins alone, and a site's is that within a sphere whose radius is about 0.4 of its atom's shortest bond.", "Moments that are too large can reverse the polarisation's sign, as they do in iron.", "In our tests r²SCAN made most magnetic metals' net moments too large, a few by over half. A weak moment can be several times too large, and even a large one may not be real."], "caution": "Some of these results are doubtful; see the notes after them.", "structure": {"cell": {"a": 3.71, "c": 3.773}, "sites": [["Co", "2e", 0, 0.5, 0.5], ["Ni", "1a", 0, 0, 0], ["Ga", "1c", 0.5, 0.5, 0], ["N", "1b", 0, 0, 0.5]], "relaxed_in": "r²SCAN", "starting_structure": "a calculated one from the Alexandria database"}, "values": {"magnetic_order": "ferromagnetic", "kind_of_order_is_decided_in_this_method": true, "net_moment_μB_per_formula_unit": 2.13, "magnetisation_T": 0.48, "site_moments_μB": {"Co": 0.99, "Ni": 0.06, "N": 0.11}, "spin_polarisation_at_fermi_level_percent": -51, "list_of_orders": [{"order": "parallel spins", "energy_meV_per_magnetic_atom": 0}, {"order": "spins opposed in none of the Co–Co pairs at 2.62 Å, none of the other Co–Co pairs at 3.71 Å, none of the bridged Co–Co pairs at 3.71 Å and half of the Co–Co pairs at 3.77 Å", "energy_meV_per_magnetic_atom": 25}, {"order": "spins opposed in none of the Co–Co pairs at 2.62 Å, none of the other Co–Co pairs at 3.71 Å, none of the bridged Co–Co pairs at 3.71 Å and all of the Co–Co pairs at 3.77 Å", "energy_meV_per_magnetic_atom": 46}, {"order": "spins opposed in half of the Co–Co pairs at 2.62 Å, all of the other Co–Co pairs at 3.71 Å, all of the bridged Co–Co pairs at 3.71 Å and all of the Co–Co pairs at 3.77 Å", "energy_meV_per_magnetic_atom": 78}]}, "ground_state": {"method": "r²SCAN", "program": "dft", "energy_above_hull_meV_per_atom": 189}, "notes_on_the_results": {"notes": ["By their coarse meshes of k-points, the list's energies can be several meV off.", "The polarisation is averaged over about 0.1 eV, and is negative since it favours the minority spin.", "The pairs that N bridges at over 140° are Co–N–Co at 3.71 Å (180°).", "This is the lowest state found from ten collinear starts. The list's distances and energies, per Co, are from rougher runs with fewer k-points, on the structure relaxed from parallel spins. With the two compared states relaxed and with the full k-points, the best other state of short period (spins opposed in none of the Co–Co pairs at 2.62 Å, none of other Co–Co at 3.71 Å, none of bridged Co–Co at 3.71 Å and all of Co–Co at 3.77 Å) lies 44 meV per Co higher. An order that turns over less often, as with two layers up and two down, or unevenly, as with one spin in four, lies closer to parallel spins, at +24 meV per Co with the full k-points, but isn't counted as the best other state. The list leaves out further states, from +82 up."]}}